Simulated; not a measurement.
{"formula": "Na2ErYTe4", "space_group": "P2/m", "property": "orbital make-up of the electronic states", "method": {"name": "r²SCAN+rVV10, with Löwdin's projections of the states", "program": "our DFT code", "known_error": "In our tests on 61 crystals, our DFT code and VASP agreed within 0.05 eV on a centre and 1 point on a share nine times in ten, but another choice of orbitals often changes a share by 10 to 60% of itself, and typically moves a centre by 0.1 eV, or by 0.3 for an early metal's d and 0.7 for a metal's p."}, "notes": ["Our DFT code projects the states on free atoms' orbitals, made orthogonal by Löwdin's method, and our own script averages over energy, so counts and shares are approximate.", "A shell's centre is the mean energy of the middle 80% of its filled states, over all its element's atoms, and its marks are the means around their 10% and 90% points. Its count includes its share of the bonds, so a formally empty shell has one too.", "Energies are from the valence-band top, and states are counted down to −17 eV. A shell may have gaps between its marks, so its centre is a mean and needn't be a level. Weight in a distant band can pull a mark far out, and the centre too.", "The shares of the highest filled and the lowest empty state are means over any states that are degenerate with them. Those within 0.3 eV can differ, since a flatter band nearby can outweigh that state.", "The rest of the states lies in shells that aren't named, such as most elements' outer s, or in no orbital, as between the atoms. Most metals' empty p shells aren't projected on, so their neighbours' counts and shares take in part of that weight.", "The d shells of Er and Y are wide enough to take in part of the neighbours' states, so their weight in the filled states can be too high.", "These states are calculated without spin–orbit coupling, which would split Te 5p.", "The remaining notes are on the crystal's structure and ground state.", "Er is calculated as trivalent, with its 4f electrons held in the core, so their moment and levels are left out. Its PAW file is pslibrary's, regenerated with an added f projector that was set by agreement with VASP.", "The gap in r²SCAN+rVV10 is typically 20 to 30% too narrow, by our tests.", "With spin–orbit coupling a gap in r²SCAN+rVV10 is usually too narrow, so it needn't be nearer the real one than the gap without.", "The ground state's values with spin–orbit coupling are our DFT code's without it, plus the changes that VASP finds in r²SCAN, since our DFT code can't add it with our PAW files that hold 4f electrons in the core."], "caution": "The crystal's structure or ground state is in some doubt; see the notes after the results.", "values": {"filled_shells": {"Er 5d": {"electrons_per_atom": 1.9, "centre_eV": null, "lower_mark_eV": null, "upper_mark_eV": -1.3}, "Y 4d": {"electrons_per_atom": 1.8, "centre_eV": null, "lower_mark_eV": null, "upper_mark_eV": -1.2}, "Te 5s": {"electrons_per_atom": 1.7, "centre_eV": -10.33, "lower_mark_eV": -10.7, "upper_mark_eV": -9.6}, "Te 5p": {"electrons_per_atom": 4.8, "centre_eV": -1.89, "lower_mark_eV": -3.2, "upper_mark_eV": -0.8}}, "shares_within_0.3_eV_of_the_valence_band_top_percent": {"Te 5p": 96, "Y 4d": 2, "Er 5d": 1, "the rest": 1}, "shares_within_0.3_eV_of_the_conduction_band_bottom_percent": {"Y 4d": 45, "Er 5d": 36, "Te 5p": 8, "the rest": 10}, "shares_of_the_highest_filled_state_percent": {"Te 5p": 99, "the rest": 1}, "shares_of_the_lowest_empty_state_percent": {"Y 4d": 42, "Er 5d": 41, "Te 5p": 6, "the rest": 10}}, "structure": {"cell": {"a": 7.58, "b": 4.378, "c": 7.843, "beta": 108.79}, "sites": [["Na", "1a", 0, 0, 0], ["Na", "1e", 0.5, 0.5, 0], ["Er", "1f", 0, 0.5, 0.5], ["Y", "1g", 0.5, 0, 0.5], ["Te", "2m", 0.2423, 0, 0.7337], ["Te", "2n", 0.2527, 0.5, 0.2649]], "relaxed_in": "r²SCAN+rVV10", "starting_structure": "a calculated one from the Alexandria database"}, "ground_state": {"method": "r²SCAN+rVV10", "program": "our DFT code", "energy_above_hull_meV_per_atom": 0, "magnetic_order_without_4f_moments": "none"}, "notes_on_the_results": {"notes": ["Part of Er 5d lies far down, among the s bands, which pull its lower mark down to −9.3 eV, and can pull its centre too, which comes out at −2.71 eV, so neither is given as a value.", "Part of Y 4d lies far down, among the s bands, which pull its lower mark down to −8.8 eV, and can pull its centre too, which comes out at −2.57 eV, so neither is given as a value.", "The remaining notes are on the crystal's structure and ground state.", "The ground state's band edges weren't searched for again with spin–orbit coupling, so its gap with that may be too wide."]}, "run_times": {"this_property": ["Our DFT code, r²SCAN+rVV10 single point with density of states (8 atoms, 96 k-points, 832-point k-mesh for the density of states): 25 s on 16 vCPUs (Intel Xeon)."]}}